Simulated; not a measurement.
{"material": "amorphous SiO₂/largely crystalline HfO₂ with an oxide layer of 75% Sn and 25% Ca", "family": "dipole layers between amorphous silica and largely crystalline hafnia", "design": {"dopant": "Ca", "codopant": "Sn", "share": 75}, "added_cations_1e14_per_cm2": {"Ca": 1.81, "Sn": 5.44}, "method": "Learned potentials made this structure. NEP89 quenched the two films, and PET-MAD relaxed them, and then, with every mass set to 25 u, melted the middle of the stack at 5000 K, held it at 3200 K for 4.5 ps, cooled it to 1400 K in 9 ps and then to 100 K, and relaxed it. r²SCAN at 500 eV (PAW, Γ point, dipole correction) then relaxed it for up to 12 steps, towards 0.12 eV/Å. Atoms tagged 0 stayed where the potentials put them, and those tagged 2 moved as one body. The undoped stacks' and crystalline oxides' values were calculated beforehand in the DFT code, with the same PAW files. A threshold shift is the vacuum step of a blank, which is the same stack with a layer of HfO₂, less this stack's.", "check_against_measurements": "This method missed its check: for six elements, differences between mean shifts were 0.32 V off, where 0.25 was allowed and predicting no change gives 0.44. That supports a large change's direction, and not its size. The other quantities are unchecked. No measured shift was compared for Ca. No measured shift was compared for Sn.", "limits": "There is no silicon channel, gate metal or fixed charge, and the layer was put at the interface by hand. The potentials have no explicit long-range electrostatics. PET-MAD's energies favour large dipoles more than r²SCAN's do, so it probably exaggerates differences between layers. The slab's free faces can set its gap. The melt's height is fixed by an assumed volume for each oxide, which the added thickness mostly repeats.", "note": "This is one small glass. Its step scatters from glass to glass by 0.6 to 1.2 V, depending on the layer, so only the mean of many is a prediction. A state's shares are as the DFT code divides it among the atoms, and another division would give other shares.", "zero_of_the_shifts": "The blank only adds HfO₂ to HfO₂, which should shift nothing, yet its vacuum step lies 0.26 ± 0.05 V from that of the stack with no layer, for an unknown cause. So the zero of these shifts is unsure by about that much, and those from the blank were mostly more negative than the measured ones. This layer's mean shift is negative from the blank and positive from the stack with no layer, so the calculation doesn't show which way it moves a threshold.", "threshold_shift_of_all_cells_V": {"mean": -0.205, "standard_error": 0.081, "cells": 120, "mean_from_the_stack_with_no_layer": 0.043}, "r2SCAN": {"vacuum_step_hafnia_less_silica_eV": -1.256, "slab_gap_eV": 2.207, "highest_filled_state_shares": {"O": 0.95, "Si": 0.05, "Hf": 0.0, "Sn": 0.0, "Ca": 0.0}, "lowest_empty_state_shares": {"O": 0.59, "Si": 0.02, "Hf": 0.07, "Sn": 0.31, "Ca": 0.01}, "threshold_shift_V": -0.021, "largest_force_left_eV_per_angstrom": 1.483, "dopants": {"Ca": {"effective_coordination_number": 4.32, "oxygen_bond_angstrom": 2.309, "share_of_its_oxygens_on_Si": 0.62, "share_of_its_oxygens_on_Hf": 0.38}, "Sn": {"effective_coordination_number": 5.27, "oxygen_bond_angstrom": 2.049, "share_of_its_oxygens_on_Si": 0.16, "share_of_its_oxygens_on_Hf": 0.8}}, "Si_O_Si_bridges": 43, "oxygens_on_one_Si": 10, "O_O_bonds": 0}, "structure_from_the_learned_potentials": {"cell_angstrom": [10.5, 10.5, 29.0], "elements": "O O O O O O Si O Si Si Si O O O O O Si Si Si O O O O O O Si Si Si O O O Si O O O O Si O O O O Si O O O O Si Si O O Si Si O O Si O O O O O Si Si Si Si O O O Si O O O Si O O Hf O O Hf Hf Hf O O O Hf O O O O Hf O O O Hf O O Hf O O O O Hf O Hf O O Hf O O O O O O Hf Hf Hf O Hf Hf O O O Hf Hf O Hf O O O Hf O Hf O O O O O O O O Hf Hf O O Hf O O O O Sn O Sn Ca O O O O O O O Sn Sn Sn O O Sn Ca", "tags": "0100011001001011101011011001110111101000011011110111000011000001101010102222111211211221221221212221112212222111221111111222111212112121212222111111111111111111111111", "positions_angstrom": [[2.609, 7.785, 8.33], [6.357, 3.854, 12.511], [5.663, 5.964, 8.546], [4.306, 8.141, 6.381], [8.296, 1.01, 6.218], [7.74, 9.502, 12.829], [7.63, 2.993, 13.083], [8.242, 5.737, 7.541], [5.286, 4.387, 8.48], [9.14, 4.811, 11.38], [10.488, 8.053, 6.495], [6.395, 3.799, 7.471], [2.22, 3.737, 9.991], [2.153, 3.563, 5.761], [5.413, 3.828, 9.989], [1.597, 9.742, 9.673], [3.365, 3.69, 13.144], [8.825, 5.439, 6.055], [1.984, 8.106, 9.809], [3.838, 4.085, 7.818], [4.41, 0.955, 10.208], [5.314, 6.078, 11.479], [0.274, 1.742, 6.051], [8.985, 3.604, 12.463], [5.237, 0.16, 12.556], [6.728, 1.001, 6.548], [0.624, 3.317, 6.296], [3.289, 6.718, 14.951], [8.222, 7.333, 9.578], [0.507, 1.731, 10.061], [6.477, 1.127, 8.176], [5.633, 0.303, 9.336], [3.629, 2.995, 16.412], [6.716, 10.312, 10.478], [4.005, 2.519, 12.271], [6.797, 8.0, 7.565], [0.787, 3.354, 9.506], [1.538, 8.068, 5.977], [9.853, 0.628, 8.246], [2.889, 5.972, 6.306], [6.051, 10.086, 6.124], [3.731, 6.395, 11.963], [10.09, 4.299, 10.201], [4.785, 4.361, 5.401], [4.154, 6.044, 16.197], [9.348, 6.159, 12.255], [4.03, 0.977, 11.802], [0.216, 0.201, 9.573], [9.567, 6.902, 5.757], [7.615, 5.11, 10.692], [6.818, 0.114, 12.109], [9.769, 8.003, 9.569], [9.976, 4.324, 5.726], [4.895, 9.647, 8.446], [7.15, 6.618, 8.358], [6.222, 2.207, 5.564], [2.065, 2.983, 13.983], [3.072, 7.48, 10.932], [7.487, 4.775, 5.292], [0.604, 3.731, 7.85], [3.409, 4.463, 6.284], [5.507, 8.925, 7.127], [6.265, 3.812, 5.85], [6.124, 4.665, 11.164], [3.938, 6.959, 13.473], [0.049, 7.833, 8.147], [7.517, 3.164, 14.667], [2.859, 7.511, 6.746], [0.582, 7.417, 10.388], [9.984, 9.557, 6.146], [7.475, 1.527, 12.472], [9.77, 0.587, 6.639], [8.807, 3.63, 21.694], [1.814, 8.881, 21.701], [7.057, 10.295, 22.179], [3.557, 1.235, 23.708], [0.172, 7.659, 19.85], [1.695, 3.901, 15.94], [5.446, 3.485, 19.585], [5.309, 2.382, 23.282], [0.133, 4.843, 20.027], [8.502, 7.273, 18.662], [3.562, 8.926, 23.659], [1.448, 9.059, 16.226], [1.961, 10.246, 18.015], [1.81, 6.16, 21.891], [7.06, 6.486, 23.703], [6.106, 8.113, 17.786], [7.058, 5.045, 22.178], [1.809, 3.632, 21.697], [1.759, 4.921, 17.863], [5.312, 3.628, 21.695], [3.558, 10.294, 22.182], [1.693, 7.578, 17.821], [8.808, 8.879, 21.697], [5.305, 4.233, 16.048], [0.06, 6.486, 23.706], [5.307, 0.908, 21.893], [7.059, 1.236, 23.704], [3.02, 8.2, 15.439], [8.918, 8.919, 19.675], [5.078, 4.81, 18.089], [8.808, 2.383, 23.279], [3.56, 3.677, 23.653], [10.1, 0.869, 13.837], [1.811, 7.63, 23.283], [1.809, 0.909, 21.893], [0.058, 1.237, 23.706], [3.561, 6.484, 23.704], [2.606, 0.355, 12.308], [7.569, 0.3, 15.75], [3.372, 4.901, 19.999], [0.059, 10.296, 22.182], [3.559, 5.045, 22.177], [7.095, 0.964, 17.495], [8.081, 8.035, 15.004], [8.687, 3.412, 19.585], [10.414, 6.279, 18.4], [0.006, 2.304, 19.676], [1.396, 2.341, 17.509], [7.054, 4.671, 20.1], [5.31, 7.632, 23.279], [1.809, 2.382, 23.281], [0.058, 8.927, 23.657], [3.504, 6.071, 18.275], [3.537, 10.068, 20.096], [6.996, 9.702, 20.1], [8.809, 0.906, 21.891], [1.908, 8.84, 19.581], [5.307, 8.88, 21.694], [5.243, 9.156, 19.31], [3.757, 7.667, 19.391], [5.31, 6.157, 21.889], [3.548, 2.43, 19.195], [7.056, 8.928, 23.654], [7.117, 5.409, 16.104], [7.059, 3.679, 23.655], [6.444, 2.85, 16.975], [0.056, 3.678, 23.652], [0.059, 5.046, 22.179], [8.81, 7.632, 23.282], [8.81, 6.158, 21.891], [0.176, 10.131, 19.939], [1.724, 3.498, 19.521], [0.327, 8.74, 14.554], [8.882, 2.225, 17.55], [10.307, 10.273, 16.489], [8.631, 10.403, 18.388], [3.29, 1.276, 17.476], [2.973, 4.974, 12.21], [7.675, 7.246, 16.795], [10.244, 6.516, 14.373], [10.295, 4.043, 15.554], [1.956, 5.727, 14.958], [9.014, 4.692, 18.074], [5.088, 0.3, 17.889], [6.987, 2.184, 19.458], [4.394, 4.22, 14.264], [2.418, 0.384, 15.58], [1.538, 0.934, 13.857], [8.46, 3.804, 16.32], [9.027, 9.857, 14.744], [9.619, 9.541, 10.123], [9.791, 6.764, 16.564], [10.435, 0.925, 18.14], [7.525, 7.442, 12.008]]}, "structure_after_r2SCAN": {"cell_angstrom": [10.5, 10.5, 29.0], "elements": "O O O O O O Si O Si Si Si O O O O O Si Si Si O O O O O O Si Si Si O O O Si O O O O Si O O O O Si O O O O Si Si O O Si Si O O Si O O O O O Si Si Si Si O O O Si O O O Si O O Hf O O Hf Hf Hf O O O Hf O O O O Hf O O O Hf O O Hf O O O O Hf O Hf O O Hf O O O O O O Hf Hf Hf O Hf Hf O O O Hf Hf O Hf O O O Hf O Hf O O O O O O O O Hf Hf O O Hf O O O O Sn O Sn Ca O O O O O O O Sn Sn Sn O O Sn Ca", "tags": "0100011001001011101011011001110111101000011011110111000011000001101010102222111211211221221221212221112212222111221111111222111212112121212222111111111111111111111111", "positions_angstrom": [[2.609, 7.785, 8.33], [6.313, 4.441, 12.545], [5.663, 5.964, 8.546], [4.306, 8.141, 6.381], [8.296, 1.01, 6.218], [7.72, 10.054, 12.651], [7.477, 3.323, 12.906], [8.242, 5.737, 7.541], [5.286, 4.387, 8.48], [9.024, 4.983, 11.148], [10.488, 8.053, 6.495], [6.395, 3.799, 7.471], [2.095, 3.441, 10.354], [2.153, 3.563, 5.761], [5.294, 3.955, 10.03], [1.547, 9.902, 9.556], [3.037, 3.978, 12.361], [8.825, 5.439, 6.055], [2.004, 8.312, 9.734], [3.838, 4.085, 7.818], [4.354, 1.098, 10.028], [5.497, 6.471, 11.162], [0.274, 1.742, 6.051], [8.881, 3.904, 12.367], [5.109, 0.404, 12.434], [6.728, 1.001, 6.548], [0.624, 3.317, 6.296], [3.132, 7.093, 14.433], [8.224, 7.373, 9.527], [0.199, 1.78, 10.169], [6.477, 1.127, 8.176], [5.569, 0.353, 9.276], [3.282, 3.185, 15.845], [6.61, 10.362, 10.438], [4.061, 2.742, 12.069], [6.797, 8.0, 7.565], [0.723, 3.362, 9.577], [1.538, 8.068, 5.977], [9.853, 0.628, 8.246], [2.889, 5.972, 6.306], [6.051, 10.086, 6.124], [3.917, 6.792, 11.62], [10.132, 4.478, 10.123], [4.785, 4.361, 5.401], [3.808, 6.221, 15.651], [9.089, 6.439, 11.852], [3.934, 1.208, 11.601], [0.12, 0.242, 9.597], [9.567, 6.902, 5.757], [7.572, 4.988, 10.329], [6.667, 0.516, 11.947], [9.781, 7.992, 9.592], [9.976, 4.324, 5.726], [4.895, 9.647, 8.446], [7.15, 6.618, 8.358], [6.222, 2.207, 5.564], [1.659, 3.379, 13.131], [3.221, 7.985, 10.792], [7.487, 4.775, 5.292], [0.604, 3.731, 7.85], [3.409, 4.463, 6.284], [5.507, 8.925, 7.127], [6.265, 3.812, 5.85], [6.112, 4.921, 11.016], [4.15, 7.217, 13.162], [0.049, 7.833, 8.147], [7.412, 3.274, 14.49], [2.859, 7.511, 6.746], [0.681, 7.545, 10.392], [9.984, 9.557, 6.146], [7.1, 2.044, 12.05], [9.77, 0.587, 6.639], [8.526, 3.914, 21.071], [1.533, 9.165, 21.078], [6.777, 10.578, 21.556], [3.277, 1.519, 23.085], [-0.149, 7.962, 19.252], [1.79, 4.393, 15.149], [5.124, 3.736, 18.928], [5.028, 2.666, 22.659], [0.0, 5.253, 19.383], [8.376, 7.848, 17.746], [3.282, 9.21, 23.036], [1.331, 9.449, 15.622], [1.829, 10.469, 17.401], [1.53, 6.443, 21.268], [6.779, 6.769, 23.08], [5.647, 8.051, 17.213], [6.778, 5.328, 21.555], [1.529, 3.915, 21.074], [1.542, 5.216, 17.189], [5.032, 3.912, 21.072], [3.278, 10.578, 21.559], [1.252, 7.886, 17.119], [8.528, 9.163, 21.074], [5.017, 4.405, 15.487], [-0.22, 6.769, 23.082], [5.027, 1.191, 21.27], [6.779, 1.52, 23.081], [2.961, 8.592, 14.922], [8.689, 9.311, 19.052], [4.82, 5.11, 17.465], [8.528, 2.666, 22.656], [3.28, 3.96, 23.03], [9.845, 1.173, 13.453], [1.531, 7.914, 22.66], [1.529, 1.192, 21.27], [-0.222, 1.52, 23.083], [3.28, 6.767, 23.081], [2.472, 0.62, 11.992], [7.312, 0.359, 15.436], [3.14, 5.148, 19.381], [-0.221, 10.58, 21.559], [3.279, 5.328, 21.554], [6.733, 1.294, 17.036], [7.794, 8.213, 14.378], [8.307, 3.621, 19.033], [10.141, 6.581, 17.771], [-0.332, 2.667, 19.156], [1.153, 2.586, 17.096], [6.744, 4.947, 19.482], [5.029, 7.915, 22.656], [1.529, 2.666, 22.658], [-0.222, 9.211, 23.034], [3.25, 6.331, 17.696], [3.259, 10.32, 19.501], [6.692, 9.873, 19.413], [8.528, 1.19, 21.268], [1.601, 9.116, 18.967], [5.027, 9.163, 21.071], [4.913, 9.334, 18.715], [3.348, 7.925, 18.823], [5.029, 6.44, 21.266], [3.307, 2.687, 18.644], [6.776, 9.211, 23.031], [6.781, 5.521, 15.525], [6.779, 3.962, 23.032], [5.634, 2.913, 16.67], [-0.224, 3.962, 23.029], [-0.222, 5.33, 21.556], [8.529, 7.915, 22.659], [8.53, 6.442, 21.268], [-0.036, 10.465, 19.33], [1.429, 3.807, 18.888], [0.046, 8.994, 14.132], [8.515, 2.66, 16.913], [10.023, 10.418, 16.148], [8.367, 11.012, 18.066], [3.042, 1.539, 16.969], [3.109, 5.403, 11.516], [7.264, 7.404, 16.124], [10.133, 6.825, 13.774], [10.37, 4.158, 14.892], [1.724, 6.252, 14.227], [8.701, 5.017, 17.669], [4.785, 0.411, 17.327], [6.689, 2.404, 18.978], [3.664, 4.512, 13.854], [2.088, 0.804, 14.994], [1.232, 1.395, 13.282], [8.609, 4.401, 15.756], [8.828, 10.134, 14.4], [9.59, 9.539, 10.155], [9.24, 6.36, 15.8], [10.131, 1.331, 17.569], [7.344, 7.931, 12.034]]}, "run_times": ["melt and quench of 2 cells with the learned potential PET-MAD, 64 runs (166 atoms): 2,030 to 5,473 s each on 4 vCPUs (AMD EPYC, Intel Xeon).", "r²SCAN relaxation, 126 runs (166 atoms): 122 to 878 s each on 16 vCPUs (AMD EPYC, Intel Xeon).", "HSE06 single point, 4 runs (166 atoms): 543 to 712 s each on 16 vCPUs (AMD EPYC, Intel Xeon)."]}